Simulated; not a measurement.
{"formula": "Al2MoO6", "space_group": "P4_2/mnm", "property": "point defect", "of": {"defect": "Mg on Al's site"}, "method": {"name": "r²SCAN supercell at one k-point, searched from several starting structures in PBEsol, corrected for its size, and set against HSE06's band edges", "program": "VASP 6.6.1, with our DFT code for the band edges and the permittivity, and pydefect 0.10.1 for the correction", "known_error": "Twenty-four acceptors' levels were 0.26 eV from measured ones on average, and mostly too deep, and localised holes were up to 0.8 eV too deep; formation energies were 0.5 eV off for Schottky and Frenkel pairs, nearly all in halides, and a like calculation of neutral oxygen vacancies was 0.8 eV off."}, "notes": ["Charges from +1 to −1 were calculated, in a supercell of 90 atoms whose images lie 9.7 Å apart. There, at one mean-value k-point, away from Γ, VASP relaxed nine defect structures with PBEsol, and then, with r²SCAN, the best at each charge that the defect held. A relaxation stops, often at its first step in the second functional, once it is predicted to gain under 4 meV more in the first or 8 meV in the second, and that gain is counted. One that runs out of steps may have up to 50 meV left. The size correction (after Kumagai and Oba) uses a static permittivity of 25.", "Only the nearest neighbours are listed, so longer bonds may be left out.", "The remaining notes are on the crystal's structure and ground state.", "The gap in r²SCAN is typically 20 to 30% too narrow, by our tests."], "caution": "Some of these results are doubtful; see the notes after them.", "structure": {"cell": {"a": 4.487, "c": 8.572}, "sites": [["Al", "4e", 0, 0, 0.336], ["Mo", "2a", 0, 0, 0], ["O", "4f", 0.305, 0.305, 0], ["O", "8j", 0.3019, 0.3019, 0.3338]], "relaxed_in": "r²SCAN", "starting_structure": "a calculated one from the Alexandria database"}, "values": {"host_band_gap_eV": 2.21, "stable_charges": [0, -1], "further_charges_may_be_stable": true, "transition_levels": [{"charges": "0/-1", "above_valence_band_eV": 0.46, "below_conduction_band_eV": 1.75, "kind": "hole localised at the defect"}], "formation_energy_with_fermi_level_at_valence_band_top_eV": {"0": 1.76, "-1": 2.21}, "formation_energy_with_fermi_level_in_mid_gap_eV": 1.11, "growth_for_these_energies": {"favours_the_defect": "most", "chemical_potentials_from_elements_at_0_K_eV": {"Mg": -5.41, "Al": -6.62}, "in_equilibrium_with": ["the phases into which the crystal would decompose, in its place", "O₂ gas at 1000 K and 1 bar", "solid Al₂O₃ from the Materials Project", "solid Al₂Mo₃O₁₂ from the Materials Project", "solid MgMoO₄ from the Materials Project"]}, "unpaired_electrons": {"0": 1, "-1": 0}, "capture_of_a_carrier": {"charge_before": 0, "captures": "electron", "zero_phonon_line_eV": 1.75, "relaxation_energy_eV": 0.96, "mean_phonon_energy_meV": 58, "huang_rhys_factor": 16.4, "classical_barrier_to_nonradiative_capture_eV": 0.16, "emission_peak_if_radiative_eV": 0.79, "emission_width_at_300_K_eV": 0.62}}, "ground_state": {"method": "r²SCAN", "program": "our DFT code", "energy_above_hull_meV_per_atom": 60, "magnetic_order": "none"}, "notes_on_the_results": {"notes": ["Aligned by the mean electrostatic potential, HSE06's valence-band top lies 0.77 eV below r²SCAN's, and its conduction-band bottom 0.22 eV above r²SCAN's, whose gap is 1.22 eV with the supercell's settings. Unless it is said below, a deep level stays put while those edges move, so its depth changes by that edge's shift.", "At the level (0/−1) the hole is localised on a single O (one with 2 Al and 1 Mo neighbours). Its energy is taken from the orbital that it empties, in the distorted cell with that orbital filled, since r²SCAN would spread it out, and moves with the valence-band top from r²SCAN to HSE06. It isn't known whether the defect can turn positive, since no starting structure put a second hole into the first one's distortion.", "At a charge of −1, it has 6 O at 1.99 to 2.06 Å, where Al had 6 O at 1.87 to 1.92 Å. At a charge of 0 the defect has the localised hole. 73% of its orbital is on one O. The O's 2 bonds to Al, of 1.85 to 1.88 Å, lengthen by 0.04 Å, and its bond to Mo, of 1.96 Å, lengthens by 0.23 Å.", "These energies put the crystal 60 meV per atom above its competing phases of other formulas, so it is taken as level with them, which narrows the chemical potentials' range or fixes them.", "At a charge of 0 the defect can capture an electron from the conduction-band bottom, which frees 1.75 eV. The atoms then move, by 2.4 amu^½ Å in mass-weighted distance, and give 0.96 eV to phonons, so the emission peaks at 0.79 eV. Of that relaxation, 0.27 eV is the correction for the cell's size, mostly for the ions' polarisation beyond it. The motion and its forces are only those within the cell. By the forces that set off that motion, the phonons' mean energy is 58 meV, and so the Huang–Rhys factor is 16. That makes the band 0.56 eV wide at half its height in the cold, and 0.62 eV at 300 K. The two states' parabolas cross 0.16 eV up, which is the classical barrier to capture without light. Any error in HSE06's gap passes into these energies. Stiff modes rule the phonons' mean energy, so the Huang–Rhys factor is a lower bound. The electron is taken from its band's edge, though by this method it first traps itself in this crystal, by 0.27 eV, which would lower the zero-phonon line by as much. In our tests in GaN, this method's emission peaks were 0.15 to 0.9 eV too low.", "By this method a hole also traps itself in the perfect crystal, by 0.21 eV, so no more than the rest of its depth binds it to the defect.", "With the Fermi level at the valence-band top, the formation energy is 3.11 eV at a charge of +1. By these runs that charge is never stable, and in a larger cell the defect may not keep it.", "O₂ is taken as no richer than at 1000 K and 1 bar, and all else is at 0 K. No growth is in equilibrium with so unstable a crystal. Its own atoms' chemical potentials are on average 0.06 eV higher than those that are used, and one element's may be many times that, which would shift the formation energies, but not the levels."]}, "run_times": {"this_property": ["Our DFT code, r²SCAN single point (18 atoms, 75 k-points): 9 s on 4 vCPUs (AMD EPYC).", "Our DFT code, HSE06 single point (18 atoms, 108 k-points): 31 s on 16 vCPUs (AMD EPYC).", "Our DFT code, r²SCAN single point with band energies (18 atoms, 128 k-points, bands at 4 k-points): 13 s on 4 vCPUs (Intel Xeon Platinum 8375C).", "Our DFT code, r²SCAN DFPT Γ-point phonons, permittivity and Born charges with their ground state (18 atoms, 128 k-points, further k-points of its own for the field's response): 5 s on one H100 GPU.", "pydefect, finite-size charge corrections, 14 runs: 2 to 4 s each on 4 vCPUs, summing to 32 s.", "Its runs, timed or not, include those on the perfect crystal, and any on an element, but not those behind its hull of competing phases."]}}